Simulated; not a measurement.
{"material": "amorphous SiO₂/largely crystalline HfO₂ with an oxide layer of 75% Y and 25% Nb", "family": "dipole layers between amorphous silica and largely crystalline hafnia", "design": {"dopant": "Nb", "codopant": "Y", "share": 75}, "added_cations_1e14_per_cm2": {"Nb": 1.81, "Y": 5.44}, "method": "Learned potentials made this structure. NEP89 quenched the two films, and PET-MAD relaxed them, and then, with every mass set to 25 u, melted the middle of the stack at 5000 K, held it at 3200 K for 4.5 ps, cooled it to 1400 K in 9 ps and then to 100 K, and relaxed it. r²SCAN at 500 eV (PAW, Γ point, dipole correction) then relaxed it for up to 12 steps, towards 0.12 eV/Å. Atoms tagged 0 stayed where the potentials put them, and those tagged 2 moved as one body. The undoped stacks' and crystalline oxides' values were calculated beforehand in the DFT code, with the same PAW files. A threshold shift is the vacuum step of a blank, which is the same stack with a layer of HfO₂, less this stack's.", "check_against_measurements": "This method missed its check: for six elements, differences between mean shifts were 0.32 V off, where 0.25 was allowed and predicting no change gives 0.44. That supports a large change's direction, and not its size. The other quantities are unchecked. No measured shift was compared for Nb. Measured with Y alone, in other stacks: −0.14 V for 0.1 nm of its oxide, and −0.22 V for 0.7 nm (Zheng et al., IEEE Transactions on Electron Devices, 2022).", "limits": "There is no silicon channel, gate metal or fixed charge, and the layer was put at the interface by hand. The potentials have no explicit long-range electrostatics. PET-MAD's energies favour large dipoles more than r²SCAN's do, so it probably exaggerates differences between layers. The slab's free faces can set its gap. The melt's height is fixed by an assumed volume for each oxide, which the added thickness mostly repeats.", "note": "This is one small glass. Its step scatters from glass to glass by 0.6 to 1.2 V, depending on the layer, so only the mean of many is a prediction. A state's shares are as the DFT code divides it among the atoms, and another division would give other shares.", "zero_of_the_shifts": "The blank only adds HfO₂ to HfO₂, which should shift nothing, yet its vacuum step lies 0.26 ± 0.05 V from that of the stack with no layer, for an unknown cause. So the zero of these shifts is unsure by about that much, and those from the blank were mostly more negative than the measured ones.", "threshold_shift_of_all_cells_V": {"mean": -0.374, "standard_error": 0.071, "cells": 128, "mean_from_the_stack_with_no_layer": -0.109}, "r2SCAN": {"vacuum_step_hafnia_less_silica_eV": -1.756, "slab_gap_eV": 4.318, "highest_filled_state_shares": {"Si": 0.03, "O": 0.95, "Hf": 0.0, "Y": 0.02, "Nb": 0.0}, "lowest_empty_state_shares": {"Si": 0.0, "O": 0.36, "Hf": 0.13, "Y": 0.07, "Nb": 0.43}, "threshold_shift_V": 0.129, "largest_force_left_eV_per_angstrom": 0.093, "dopants": {"Nb": {"effective_coordination_number": 4.62, "oxygen_bond_angstrom": 1.913, "share_of_its_oxygens_on_Si": 0.2, "share_of_its_oxygens_on_Hf": 0.4}, "Y": {"effective_coordination_number": 5.1, "oxygen_bond_angstrom": 2.271, "share_of_its_oxygens_on_Si": 0.37, "share_of_its_oxygens_on_Hf": 0.48}}, "Si_O_Si_bridges": 41, "oxygens_on_one_Si": 14, "O_O_bonds": 0}, "structure_from_the_learned_potentials": {"cell_angstrom": [10.5, 10.5, 29.0], "elements": "Si Si O O Si O O Si O Si Si Si O O O O Si Si O O O O Si O O O O O Si O Si O O O O O Si O Si O Si O O O O O O O O O Si O Si Si Si Si O Si O O O O O Si Si O O O O O O Si O O O O O O Hf O O O O O Hf O O Hf O Hf O O Hf O O O Hf Hf O Hf Hf O O Hf O O O O Hf Hf O Hf Hf Hf O O O O Hf O O O O O O O Hf O Hf Hf O O Hf O O O O Hf Hf Hf O Hf O O O Y O O O Nb Y O Y O O O O O O O O Y Y Nb Y O", "tags": "1001111011100101110100101010010110101001110001111110100011100001001110101122122121122222211111211212222112122221212111122211111121222121212111221111111111111111111111", "positions_angstrom": [[3.526, 5.964, 16.875], [10.06, 7.42, 6.167], [2.42, 7.739, 7.305], [3.507, 8.096, 9.674], [6.327, 2.227, 11.515], [0.792, 3.312, 9.49], [6.672, 3.353, 10.396], [6.4, 3.985, 6.713], [4.159, 8.314, 12.183], [0.952, 1.611, 13.381], [4.041, 1.405, 12.989], [7.18, 6.887, 5.86], [9.618, 8.591, 7.219], [2.506, 3.544, 11.565], [2.889, 2.609, 8.229], [0.622, 9.456, 9.59], [1.433, 2.574, 10.806], [7.9, 3.638, 9.357], [6.654, 5.325, 5.77], [0.02, 5.15, 12.105], [2.307, 5.9, 5.509], [6.117, 7.909, 5.13], [3.733, 4.641, 11.331], [0.992, 3.598, 6.703], [4.237, 4.383, 9.808], [8.722, 7.001, 5.301], [9.567, 9.288, 11.775], [6.251, 1.048, 8.277], [8.091, 9.01, 7.583], [4.72, 1.932, 11.58], [3.432, 8.661, 8.155], [6.625, 8.69, 13.066], [2.707, 7.352, 16.583], [0.709, 1.144, 8.151], [7.006, 2.427, 12.961], [4.889, 4.062, 7.283], [9.453, 5.804, 11.111], [2.571, 5.163, 7.984], [4.986, 8.916, 5.755], [1.588, 8.246, 11.617], [1.565, 0.16, 9.1], [10.327, 0.623, 13.979], [0.806, 8.001, 5.263], [0.138, 6.085, 6.928], [6.625, 2.439, 6.132], [2.054, 1.12, 10.329], [8.479, 2.093, 9.114], [2.969, 6.09, 11.391], [10.059, 7.11, 10.335], [8.87, 4.727, 10.033], [3.058, 7.692, 11.192], [2.778, 10.134, 8.148], [0.153, 8.544, 10.859], [1.266, 2.675, 8.038], [3.678, 4.028, 8.349], [6.469, 0.862, 6.652], [4.865, 4.644, 12.447], [5.039, 8.992, 13.349], [2.461, 0.952, 13.109], [7.447, 4.266, 7.912], [7.717, 10.283, 6.596], [4.834, 8.659, 7.361], [3.55, 8.438, 5.068], [7.5, 0.78, 9.315], [1.484, 5.181, 6.758], [7.299, 7.582, 7.346], [0.348, 2.143, 11.944], [8.022, 9.753, 9.045], [7.074, 0.822, 10.912], [5.354, 0.035, 5.727], [4.438, 8.628, 14.804], [2.321, 7.546, 5.69], [2.302, 9.374, 18.366], [5.014, 7.654, 20.006], [3.628, 4.253, 23.881], [6.073, 7.747, 23.928], [8.063, 0.74, 20.337], [6.393, 5.995, 22.116], [7.51, 0.748, 22.396], [0.111, 5.668, 18.832], [3.672, 5.992, 21.92], [7.414, 2.131, 18.324], [2.476, 7.594, 20.18], [8.926, 9.495, 21.919], [7.51, 4.246, 22.402], [8.88, 7.748, 23.877], [3.626, 0.748, 23.871], [2.261, 7.744, 22.398], [6.068, 0.743, 23.921], [1.004, 3.866, 18.174], [2.45, 0.706, 20.205], [1.28, 2.929, 14.289], [8.821, 9.482, 19.673], [7.92, 6.364, 18.014], [8.874, 0.75, 23.873], [4.893, 6.255, 17.749], [1.195, 7.448, 18.425], [10.174, 5.995, 23.505], [0.281, 2.371, 19.447], [2.261, 4.247, 22.402], [4.926, 9.493, 23.5], [6.392, 2.498, 22.114], [1.146, 9.496, 22.118], [9.418, 5.76, 16.544], [10.082, 10.382, 18.349], [6.072, 4.242, 23.932], [9.275, 3.789, 17.849], [8.92, 2.501, 21.92], [4.923, 5.994, 23.508], [2.258, 0.747, 22.401], [3.671, 2.503, 21.922], [8.924, 6.143, 19.801], [7.513, 7.745, 22.402], [3.938, 2.546, 19.875], [1.142, 5.995, 22.111], [10.184, 7.942, 19.752], [0.693, 4.898, 16.306], [7.637, 7.735, 20.226], [8.792, 2.572, 19.715], [8.878, 4.253, 23.878], [3.674, 9.493, 21.916], [1.141, 2.496, 22.111], [4.143, 0.703, 16.446], [5.031, 4.184, 19.787], [2.464, 4.213, 20.313], [4.916, 0.746, 19.466], [1.335, 0.826, 18.343], [7.447, 9.335, 18.166], [10.173, 9.495, 23.507], [3.872, 5.787, 19.848], [0.823, 7.743, 23.928], [0.817, 0.747, 23.929], [4.923, 2.496, 23.507], [2.862, 2.66, 18.195], [0.821, 4.243, 23.928], [8.044, 4.344, 20.297], [3.63, 7.746, 23.87], [3.798, 9.437, 19.76], [10.172, 2.496, 23.505], [6.298, 7.65, 18.471], [6.207, 2.756, 16.156], [3.358, 9.356, 16.33], [6.397, 9.494, 22.108], [8.92, 5.998, 21.919], [10.326, 7.687, 16.953], [8.363, 0.021, 12.976], [8.215, 6.364, 12.068], [4.857, 9.06, 17.848], [2.543, 5.554, 18.19], [7.968, 7.251, 13.728], [2.95, 2.501, 15.865], [6.733, 6.304, 14.609], [5.926, 4.066, 14.236], [3.625, 4.802, 15.774], [8.643, 8.917, 14.537], [8.321, 4.273, 15.462], [4.26, 2.529, 14.118], [4.963, 0.109, 13.282], [8.362, 1.02, 15.938], [1.6, 10.314, 16.18], [9.579, 6.376, 14.586], [6.03, 0.57, 17.539], [0.884, 5.042, 13.977], [8.026, 2.75, 16.541], [9.956, 9.886, 15.984], [0.882, 2.215, 16.938]]}, "structure_after_r2SCAN": {"cell_angstrom": [10.5, 10.5, 29.0], "elements": "Si Si O O Si O O Si O Si Si Si O O O O Si Si O O O O Si O O O O O Si O Si O O O O O Si O Si O Si O O O O O O O O O Si O Si Si Si Si O Si O O O O O Si Si O O O O O O Si O O O O O O Hf O O O O O Hf O O Hf O Hf O O Hf O O O Hf Hf O Hf Hf O O Hf O O O O Hf Hf O Hf Hf Hf O O O O Hf O O O O O O O Hf O Hf Hf O O Hf O O O O Hf Hf Hf O Hf O O O Y O O O Nb Y O Y O O O O O O O O Y Y Nb Y O", "tags": "1001111011100101110100101010010110101001110001111110100011100001001110101122122121122222211111211212222112122221212111122211111121222121212111221111111111111111111111", "positions_angstrom": [[3.466, 5.745, 16.736], [10.06, 7.42, 6.167], [2.42, 7.739, 7.305], [3.501, 8.063, 9.656], [6.328, 2.187, 11.484], [0.795, 3.302, 9.493], [6.686, 3.321, 10.38], [6.4, 3.985, 6.713], [4.163, 8.203, 12.136], [0.946, 1.464, 13.309], [4.056, 1.288, 12.91], [7.18, 6.887, 5.86], [9.618, 8.591, 7.219], [2.489, 3.497, 11.582], [2.889, 2.609, 8.229], [0.62, 9.44, 9.57], [1.423, 2.54, 10.792], [7.909, 3.608, 9.335], [6.654, 5.325, 5.77], [0.052, 5.08, 12.044], [2.307, 5.9, 5.509], [6.117, 7.909, 5.13], [3.706, 4.601, 11.324], [0.992, 3.598, 6.703], [4.232, 4.35, 9.813], [8.722, 7.001, 5.301], [9.539, 9.224, 11.718], [6.251, 1.048, 8.277], [8.091, 9.01, 7.583], [4.725, 1.856, 11.518], [3.432, 8.661, 8.155], [6.638, 8.572, 13.025], [2.669, 7.132, 16.425], [0.709, 1.144, 8.151], [6.979, 2.377, 12.94], [4.889, 4.062, 7.283], [9.494, 5.746, 11.051], [2.571, 5.163, 7.984], [4.986, 8.916, 5.755], [1.58, 8.22, 11.595], [1.558, 0.149, 9.088], [10.338, 0.464, 13.906], [0.806, 8.001, 5.263], [0.138, 6.085, 6.928], [6.625, 2.439, 6.132], [2.067, 1.101, 10.313], [8.492, 2.067, 9.086], [2.922, 6.036, 11.361], [10.097, 7.058, 10.286], [8.912, 4.675, 9.979], [3.031, 7.636, 11.155], [2.778, 10.134, 8.148], [0.15, 8.504, 10.818], [1.266, 2.675, 8.038], [3.678, 4.028, 8.349], [6.469, 0.862, 6.652], [4.832, 4.589, 12.441], [5.056, 8.877, 13.282], [2.47, 0.826, 13.049], [7.447, 4.266, 7.912], [7.717, 10.283, 6.596], [4.834, 8.659, 7.361], [3.55, 8.438, 5.068], [7.507, 0.764, 9.3], [1.484, 5.181, 6.758], [7.299, 7.582, 7.346], [0.333, 2.057, 11.904], [8.019, 9.735, 9.044], [7.087, 0.793, 10.894], [5.354, 0.035, 5.727], [4.464, 8.483, 14.729], [2.321, 7.546, 5.69], [2.264, 9.12, 18.258], [4.976, 7.388, 19.867], [3.59, 3.973, 23.737], [6.035, 7.467, 23.785], [8.0, 0.465, 20.196], [6.355, 5.715, 21.973], [7.472, 0.467, 22.253], [0.06, 5.419, 18.709], [3.634, 5.712, 21.777], [7.417, 1.834, 18.162], [2.431, 7.32, 20.047], [8.889, 9.215, 21.776], [7.473, 3.966, 22.259], [8.843, 7.467, 23.734], [3.589, 0.468, 23.728], [2.224, 7.464, 22.254], [6.03, 0.463, 23.778], [0.949, 3.623, 18.046], [2.42, 0.452, 20.075], [1.273, 2.765, 14.233], [8.766, 9.218, 19.529], [7.874, 6.107, 17.872], [8.837, 0.469, 23.729], [4.843, 6.008, 17.598], [1.134, 7.207, 18.308], [10.137, 5.715, 23.362], [0.242, 2.127, 19.333], [2.224, 3.966, 22.259], [4.888, 9.213, 23.356], [6.354, 2.217, 21.97], [1.109, 9.216, 21.975], [9.373, 5.555, 16.406], [10.035, 10.151, 18.246], [6.034, 3.962, 23.788], [9.228, 3.529, 17.72], [8.882, 2.22, 21.776], [4.886, 5.714, 23.364], [2.22, 0.467, 22.257], [3.633, 2.223, 21.778], [8.865, 5.868, 19.659], [7.475, 7.465, 22.258], [3.89, 2.278, 19.738], [1.105, 5.714, 21.968], [10.122, 7.678, 19.619], [0.64, 4.691, 16.196], [7.581, 7.464, 20.083], [8.752, 2.302, 19.57], [8.841, 3.973, 23.734], [3.637, 9.213, 21.772], [1.104, 2.216, 21.967], [4.13, 0.483, 16.328], [4.977, 3.916, 19.64], [2.417, 3.953, 20.166], [4.879, 0.492, 19.324], [1.294, 0.595, 18.219], [7.416, 9.058, 18.007], [10.136, 9.214, 23.364], [3.83, 5.526, 19.705], [0.785, 7.463, 23.784], [0.78, 0.467, 23.786], [4.886, 2.216, 23.363], [2.804, 2.399, 18.064], [0.784, 3.963, 23.785], [7.996, 4.066, 20.153], [3.593, 7.466, 23.727], [3.768, 9.18, 19.625], [10.135, 2.216, 23.361], [6.258, 7.388, 18.324], [6.162, 2.603, 16.096], [3.328, 9.146, 16.237], [6.36, 9.214, 21.965], [8.883, 5.717, 21.776], [10.287, 7.482, 16.839], [8.324, -0.089, 12.958], [8.232, 6.283, 11.981], [4.816, 8.815, 17.728], [2.498, 5.319, 18.048], [7.972, 7.107, 13.655], [2.937, 2.274, 15.756], [6.752, 6.182, 14.59], [5.898, 3.972, 14.214], [3.559, 4.598, 15.623], [8.69, 8.729, 14.437], [8.267, 4.067, 15.342], [4.274, 2.39, 14.054], [4.985, -0.007, 13.193], [8.248, 0.781, 15.723], [1.578, 10.12, 16.124], [9.571, 6.184, 14.483], [6.025, 0.311, 17.389], [0.936, 4.882, 13.903], [7.985, 2.524, 16.39], [9.936, 9.71, 15.889], [0.815, 1.983, 16.814]]}, "run_times": ["melt and quench of 2 cells with the learned potential PET-MAD, 64 runs (166 atoms): 2,129 to 5,341 s each on 4 vCPUs (AMD EPYC, Intel Xeon).", "r²SCAN relaxation, 128 runs (166 atoms): 112 to 781 s each on 16 vCPUs (AMD EPYC, Intel Xeon).", "HSE06 single point, 4 runs (166 atoms): 390 to 720 s each on 16 vCPUs (AMD EPYC, Intel Xeon)."]}